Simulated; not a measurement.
{"formula": "C13H18ClNO2", "space_group": "P-1", "property": "relaxed structure and formation energy", "method": {"name": "r²SCAN+rVV10", "program": "dft", "known_error": "On molecular and organic crystals with hydrogen in our tests, none with a Hubbard U, it put 14 formation energies 0.1 eV per atom below their measured enthalpies, and made volumes 5% too small, on average. Its competing phases and elements may have used any of our builds. Put on one zero, their energies agreed within 0.13 meV per atom in nine of ten, but about one magnetic run in fifty ended in another state."}, "notes": ["The hull is built from a list of measured and predicted phases of these elements, in the same method. Most of those were relaxed by a learned potential and then loosely by DFT, which in a few left the potential's cell as it was.", "The formation energy leaves out zero-point energy, which matters with so much hydrogen, and in our tests those of compounds rich in N–H bonds lay 0.06 to 0.19 eV per atom below their measured enthalpies.", "The cohesive energy is relative to free atoms, and not to free molecules.", "An organic compound can lie far above the hull and still keep, since its bonds change only over high barriers.", "The groups are judged by their atoms' distances, and leave out bonds to metals.", "A label such as C1 counts that element's sites, in the structure's order.", "The formation energy is relative to graphite, H₂ molecules, O₂ molecules, N₂ molecules and Cl₂ molecules.", "Our list of phases has no other structure of this formula, so none was compared.", "In a crystal of molecules, the gap in r²SCAN+rVV10 was typically 35 to 45% narrower than by G₀W₀ in our tests."], "values": {"formation_energy_eV_per_atom": -0.24, "energy_above_hull_meV_per_atom": 156, "cohesive_energy_eV_per_atom": 4.64, "band_gap_eV": 3.08, "gap_is_direct": false, "least_direct_gap_eV": 3.14, "density_g_per_cm3": 1.41, "volume_Å3_per_atom": 8.63, "magnetic_order": "none", "covalent_groups_of_non_metals_per_formula_unit": {"C4H12N": 1, "C9H6ClO2": 1}, "dimensions_of_bonding": 0, "is_polar": false, "nearest_neighbours_Å": {"H–N": 1.03, "C–H": 1.08, "C–O": 1.26, "C–C": 1.34, "C–Cl": 1.74}, "neighbours": {"C1 and C2": "2 H at 1.09 to 1.10 Å (107° apart) and 2 C at 1.52 Å (C–C–C 112 to 113°)", "C3, C5, C9, C10, C11 and C12": "1 H at 1.08 to 1.09 Å and 2 C at 1.34 to 1.49 Å (C–C–C 118 to 127°)", "C4": "2 H at 1.09 Å (108° apart), 1 N at 1.48 Å and 1 C at 1.52 Å (N–C–C 111°)", "C6": "3 C (1 at 1.40, 1 at 1.41 and 1 at 1.46 Å)", "C7": "3 H at 1.09 Å and 1 C at 1.52 Å", "C8": "2 C at 1.39 Å (121° apart) and 1 Cl at 1.74 Å", "C13": "2 O at 1.26 and 1.27 Å (124° apart) and 1 C at 1.49 Å", "H1": "1 N at 1.03 Å, facing 1 O at 1.89 Å (N–H···O 147°)", "H2, H3, H4, H7, H8, H9, H10, H11, H12, H13, H14, H15, H16, H17 and H18": "1 C at 1.08 to 1.10 Å", "H5 and H6": "1 N at 1.05 to 1.06 Å, facing 1 O at 1.66 to 1.67 Å (N–H···O 170 to 174°)", "O1 and O2": "1 C at 1.26 to 1.27 Å", "N": "3 H (1 at 1.03, 1 at 1.05 and 1 at 1.06 Å) and 1 C at 1.48 Å", "Cl": "1 C at 1.74 Å"}, "lowest_mixture_of_other_formulas": [{"formula": "CH4", "space_group": "I-43m", "share_of_atoms": 0.357, "formation_energy_eV_per_atom": -0.258, "structure_is_from": "the Materials Project"}, {"formula": "C", "share_of_atoms": 0.3}, {"formula": "H2O", "space_group": "R-3", "share_of_atoms": 0.171, "formation_energy_eV_per_atom": -1.067, "structure_is_from": "the Materials Project"}, {"formula": "NH4Cl", "space_group": "P-43m", "share_of_atoms": 0.171, "formation_energy_eV_per_atom": -0.706, "structure_is_from": "the Materials Project"}], "energy_above_that_mixture_meV_per_atom": 156}, "structure": {"cell": {"a": 5.464, "b": 7.309, "c": 16, "alpha": 84.07, "beta": 89.76, "gamma": 71.96}, "sites": [["C", "2i", 0.0334, 0.1831, 0.3382], ["C", "2i", 0.0735, 0.7096, 0.747], ["C", "2i", 0.0754, 0.642, 0.373], ["C", "2i", 0.1242, 0.2501, 0.1849], ["C", "2i", 0.1291, 0.1653, 0.7837], ["C", "2i", 0.132, 0.7233, 0.2242], ["C", "2i", 0.167, 0.7751, 0.5942], ["C", "2i", 0.1811, 0.2453, 0.6367], ["C", "2i", 0.2292, 0.6279, 0.3034], ["C", "2i", 0.2522, 0.7853, 0.0749], ["C", "2i", 0.2842, 0.1493, 0.7144], ["C", "2i", 0.3083, 0.7079, 0.1549], ["C", "2i", 0.4543, 0.7636, 0.0106], ["H", "2i", 0.0894, 0.5171, 0.9018], ["H", "2i", 0.0556, 0.8645, 0.0537], ["H", "2i", 0.0909, 0.8557, 0.5337], ["H", "2i", 0.1023, 0.0273, 0.3332], ["H", "2i", 0.1359, 0.7269, 0.9136], ["H", "2i", 0.1405, 0.3151, 0.0531], ["H", "2i", 0.1428, 0.5535, 0.7421], ["H", "2i", 0.1534, 0.5678, 0.4338], ["H", "2i", 0.201, 0.2236, 0.3567], ["H", "2i", 0.2121, 0.0889, 0.8438], ["H", "2i", 0.2072, 0.0949, 0.1809], ["H", "2i", 0.2396, 0.7521, 0.7657], ["H", "2i", 0.2326, 0.6213, 0.5852], ["H", "2i", 0.2824, 0.3069, 0.1963], ["H", "2i", 0.3355, 0.8156, 0.6114], ["H", "2i", 0.4305, 0.5418, 0.3104], ["H", "2i", 0.4849, 0.0624, 0.72], ["H", "2i", 0.5086, 0.6279, 0.171], ["O", "2i", 0.3111, 0.2966, 0.9654], ["O", "2i", 0.3798, 0.807, 0.9343], ["N", "2i", 0.0051, 0.3365, 0.1014], ["Cl", "2i", 0.3778, 0.2215, 0.5503]], "relaxed_in": "r²SCAN+rVV10", "before_relaxation": {"source": "a measured one from the Crystallography Open Database", "space_group": "P-1", "cell": {"a": 5.543, "b": 7.479, "c": 16.19, "alpha": 82.78, "beta": 88.9, "gamma": 71.49}, "sites": [["C", "2i", 0.0317, 0.1858, 0.337], ["C", "2i", 0.0728, 0.7079, 0.7475], ["C", "2i", 0.0746, 0.6465, 0.3718], ["C", "2i", 0.1209, 0.2532, 0.1843], ["C", "2i", 0.1258, 0.1638, 0.7838], ["C", "2i", 0.1331, 0.7277, 0.2245], ["C", "2i", 0.1637, 0.7754, 0.5951], ["C", "2i", 0.1798, 0.244, 0.6381], ["C", "2i", 0.2273, 0.6342, 0.3028], ["C", "2i", 0.2537, 0.7826, 0.0754], ["C", "2i", 0.2798, 0.1505, 0.715], ["C", "2i", 0.3081, 0.7131, 0.1547], ["C", "2i", 0.4532, 0.7605, 0.0099], ["H", "2i", 0.064, 0.55, 0.8988], ["H", "2i", 0.085, 0.8476, 0.0597], ["H", "2i", 0.0884, 0.8464, 0.5433], ["H", "2i", 0.0915, 0.0505, 0.333], ["H", "2i", 0.102, 0.714, 0.913], ["H", "2i", 0.119, 0.316, 0.058], ["H", "2i", 0.1318, 0.5725, 0.7435], ["H", "2i", 0.1407, 0.5829, 0.4236], ["H", "2i", 0.1764, 0.2222, 0.3523], ["H", "2i", 0.1936, 0.1009, 0.8355], ["H", "2i", 0.1968, 0.117, 0.1849], ["H", "2i", 0.2181, 0.7437, 0.7625], ["H", "2i", 0.2202, 0.6421, 0.5898], ["H", "2i", 0.2552, 0.3051, 0.1951], ["H", "2i", 0.3063, 0.813, 0.6094], ["H", "2i", 0.398, 0.5613, 0.3089], ["H", "2i", 0.4509, 0.0785, 0.7206], ["H", "2i", 0.4784, 0.6469, 0.1677], ["O", "2i", 0.316, 0.2971, 0.9668], ["O", "2i", 0.379, 0.7995, 0.9351], ["N", "2i", 0.0043, 0.3379, 0.1013], ["Cl", "2i", 0.3765, 0.2237, 0.5522]]}}, "measured": ["Measured at an unlisted temperature: a = 5.543 Å, b = 7.479 Å, c = 16.190 Å, α = 82.78°, β = 88.90° and γ = 71.49° (Ballabh et al., Chemistry of Materials, 2006; COD 4001544). The relaxed volume is 4.3% smaller. In the measured cell, the relaxed fractional coordinates put every atom but H within 0.06 Å of its measured place, and every H within 0.25 Å. A measured place of H is often rough, above all where it was found with X-rays, which hardly see H and put it too near the atom that it is bonded to."], "notes_on_the_results": {"notes": ["DFT reaches this structure both by itself and after a learned potential has taken the relaxation's first steps. No distortion of lower symmetry was looked for, except any that an order of spins or orbitals brings, so the crystal may be unstable against one.", "The strongest bonds, judged by their lengths, form separate C₉H₆O₂Cl and C₄H₁₂N groups, and the shortest contact between those is H–O at 1.66 Å. Between atoms other than H it is O–N at 2.71 Å.", "No moments survive from a start with parallel spins.", "The band gap is indirect, from the zone-boundary point k = (0.5, 0, −0.5) to the zone-boundary point k = (0, 0, 0.5). The least direct gap lies at the zone-boundary point k = (0, 0, 0.5). Here k is in the reciprocal axes of the conventional cell."]}, "run_times": {"relaxation_and_ground_state": ["The learned potential PET-MAD, first guess at the structure, which DFT may not use (70 atoms): 45 s on 4 vCPUs (AMD EPYC).", "r²SCAN+rVV10 single point, 2 runs (70 atoms, 18 k-points, spin-polarised): 10 to 16 s each on 16 vCPUs (AMD EPYC).", "r²SCAN+rVV10 relaxation, 5 runs (70 atoms): from 8 s (18 k-points, 2 steps) to 39 s (18 k-points, 14 steps) on 16 vCPUs, summing to 1.8 min.", "r²SCAN+rVV10 single point with band energies, 2 runs (70 atoms, 18 k-points): 19 s (bands at 58 k-points) and 23 s (bands at 67 k-points) on 16 vCPUs (AMD EPYC).", "Together these used 49 vCPU-minutes."]}}